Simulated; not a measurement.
{"formula": "CaLa2HfO6", "space_group": "P2_1/c", "property": "infrared spectrum", "method": {"name": "r²SCAN, from the harmonic vibrations at Γ and the Born charges", "program": "dft", "known_error": "In our tests of r²SCAN on 200 measured infrared and Raman lines of 41 crystals, half of the frequencies were within 1.6% and nine in ten within 7%, soft ones worst, but no intensity was compared with a measurement."}, "notes": ["By symmetry, the optical modes are 12Ag + 12Bg, seen in Raman spectra alone; and 17Au + 16Bu, seen in infrared spectra alone.", "Only a few kinds of bond are examined in naming a mode's motion, so it may also stretch others.", "The lines are at their harmonic, transverse frequencies. Stability away from Γ wasn't calculated. Intensities are areas, averaged over directions and for a mole of the formula as it's written. A relative one has the largest as 100, and is null where symmetry forbids the line. Brackets give the direction of the field that is absorbed. Only the main shares of the kinetic energy are given.", "The values leave out spin–orbit coupling.", "The remaining notes are on the crystal's structure and ground state.", "The gap in r²SCAN is typically 20 to 30% too narrow, by our tests."], "caution": "Some of these results are doubtful; see the notes after them.", "structure": {"cell": {"a": 5.784, "b": 6.003, "c": 10.135, "beta": 124.63}, "sites": [["Ca", "2a", 0, 0, 0], ["La", "4e", 0.2316, 0.0513, 0.7469], ["Hf", "2d", 0.5, 0, 0.5], ["O", "4e", 0.1504, 0.1834, 0.4423], ["O", "4e", 0.25, 0.7121, 0.4301], ["O", "4e", 0.3859, 0.0534, 0.2655]], "relaxed_in": "r²SCAN", "starting_structure": "a calculated one from the Open Quantum Materials Database"}, "values": {"infrared_active_lines": 33, "strongest_line_cm-1": 312, "its_intensity_km_per_mol": 1109, "total_intensity_km_per_mol": 9547, "highest_polar_longitudinal_frequency_cm-1": 626, "lines": [{"frequency_cm-1": 70, "symmetry": "Au (∥ b)", "relative_intensity": 2, "raman_active": false, "kinetic_energy": "La 42%, Hf 40%, O 18%"}, {"frequency_cm-1": 89, "symmetry": "Bu (⊥ b)", "relative_intensity": 10, "raman_active": false, "kinetic_energy": "Hf 52%, La 31%, O 17%", "motion": "shifts HfO₆ groups"}, {"frequency_cm-1": 93, "symmetry": "Au (∥ b)", "relative_intensity": 0, "raman_active": false, "kinetic_energy": "La 86%"}, {"frequency_cm-1": 95, "symmetry": "Bu (⊥ b)", "relative_intensity": 40, "raman_active": false, "kinetic_energy": "La 52%, O 40%", "motion": "stretches La–O"}, {"frequency_cm-1": 95, "symmetry": "Ag", "relative_intensity": null, "raman_active": true, "kinetic_energy": "La 85%"}, {"frequency_cm-1": 101, "symmetry": "Bg", "relative_intensity": null, "raman_active": true, "kinetic_energy": "La 78%, O 22%"}, {"frequency_cm-1": 108, "symmetry": "Ag", "relative_intensity": null, "raman_active": true, "kinetic_energy": "La 92%"}, {"frequency_cm-1": 112, "symmetry": "Ag", "relative_intensity": null, "raman_active": true, "kinetic_energy": "La 62%, O 38%"}, {"frequency_cm-1": 124, "symmetry": "Bg", "relative_intensity": null, "raman_active": true, "kinetic_energy": "La 79%, O 21%"}, {"frequency_cm-1": 125, "symmetry": "Au (∥ b)", "relative_intensity": 0, "raman_active": false, "kinetic_energy": "Hf 48%, La 22%, O 20%"}, {"frequency_cm-1": 133, "symmetry": "Au (∥ b)", "relative_intensity": 9, "raman_active": false, "kinetic_energy": "Hf 51%, O 24%, La 21%", "motion": "shifts HfO₆ groups"}, {"frequency_cm-1": 137, "symmetry": "Bu (⊥ b)", "relative_intensity": 13, "raman_active": false, "kinetic_energy": "Hf 47%, La 33%"}, {"frequency_cm-1": 138, "symmetry": "Bu (⊥ b)", "relative_intensity": 48, "raman_active": false, "kinetic_energy": "La 42%, O 32%, Hf 20%"}, {"frequency_cm-1": 148, "symmetry": "Au (∥ b)", "relative_intensity": 32, "raman_active": false, "kinetic_energy": "La 47%, Hf 27%, O 22%"}, {"frequency_cm-1": 150, "symmetry": "Bg", "relative_intensity": null, "raman_active": true, "kinetic_energy": "La 96%"}, {"frequency_cm-1": 174, "symmetry": "Bg", "relative_intensity": null, "raman_active": true, "kinetic_energy": "O 71%, La 29%", "motion": "turns HfO₆ groups"}, {"frequency_cm-1": 185, "symmetry": "Au (∥ b)", "relative_intensity": 19, "raman_active": false, "kinetic_energy": "O 54%, Hf 28%", "motion": "bends HfO₆ groups"}, {"frequency_cm-1": 204, "symmetry": "Ag", "relative_intensity": null, "raman_active": true, "kinetic_energy": "O 58%, La 42%", "motion": "turns HfO₆ groups"}, {"frequency_cm-1": 213, "symmetry": "Au (∥ b)", "relative_intensity": 14, "raman_active": false, "kinetic_energy": "Ca 49%, O 37%"}, {"frequency_cm-1": 216, "symmetry": "Bu (⊥ b)", "relative_intensity": 48, "raman_active": false, "kinetic_energy": "O 45%, Hf 38%", "motion": "bends HfO₆ groups"}, {"frequency_cm-1": 221, "symmetry": "Bu (⊥ b)", "relative_intensity": 52, "raman_active": false, "kinetic_energy": "Hf 35%, O 35%, Ca 30%"}, {"frequency_cm-1": 234, "symmetry": "Ag", "relative_intensity": null, "raman_active": true, "kinetic_energy": "O 85%", "motion": "turns HfO₆ groups"}, {"frequency_cm-1": 237, "symmetry": "Bu (⊥ b)", "relative_intensity": 21, "raman_active": false, "kinetic_energy": "Ca 47%, O 30%"}, {"frequency_cm-1": 242, "symmetry": "Bg", "relative_intensity": null, "raman_active": true, "kinetic_energy": "O 97%", "motion": "turns HfO₆ groups"}, {"frequency_cm-1": 243, "symmetry": "Au (∥ b)", "relative_intensity": 11, "raman_active": false, "kinetic_energy": "O 83%", "motion": "bends HfO₆ groups"}, {"frequency_cm-1": 251, "symmetry": "Au (∥ b)", "relative_intensity": 53, "raman_active": false, "kinetic_energy": "O 37%, Ca 35%, Hf 27%"}, {"frequency_cm-1": 267, "symmetry": "Bu (⊥ b)", "relative_intensity": 13, "raman_active": false, "kinetic_energy": "Ca 44%, O 40%"}, {"frequency_cm-1": 277, "symmetry": "Bu (⊥ b)", "relative_intensity": 0, "raman_active": false, "kinetic_energy": "Ca 62%, O 26%"}, {"frequency_cm-1": 280, "symmetry": "Au (∥ b)", "relative_intensity": 36, "raman_active": false, "kinetic_energy": "Ca 64%, O 32%"}, {"frequency_cm-1": 287, "symmetry": "Bg", "relative_intensity": null, "raman_active": true, "kinetic_energy": "O 92%", "motion": "turns HfO₆ groups"}, {"frequency_cm-1": 288, "symmetry": "Au (∥ b)", "relative_intensity": 8, "raman_active": false, "kinetic_energy": "Ca 53%, O 25%, La 16%"}, {"frequency_cm-1": 299, "symmetry": "Ag", "relative_intensity": null, "raman_active": true, "kinetic_energy": "O 97%", "motion": "bends HfO₆ groups"}, {"frequency_cm-1": 312, "symmetry": "Bu (⊥ b)", "relative_intensity": 100, "raman_active": false, "kinetic_energy": "O 79%", "motion": "bends HfO₆ groups"}, {"frequency_cm-1": 313, "symmetry": "Au (∥ b)", "relative_intensity": 12, "raman_active": false, "kinetic_energy": "O 72%, Ca 20%", "motion": "bends HfO₆ groups"}, {"frequency_cm-1": 320, "symmetry": "Bu (⊥ b)", "relative_intensity": 55, "raman_active": false, "kinetic_energy": "O 56%, Ca 36%"}, {"frequency_cm-1": 335, "symmetry": "Bu (⊥ b)", "relative_intensity": 99, "raman_active": false, "kinetic_energy": "O 72%, Ca 19%", "motion": "bends HfO₆ groups"}, {"frequency_cm-1": 353, "symmetry": "Au (∥ b)", "relative_intensity": 31, "raman_active": false, "kinetic_energy": "O 80%", "motion": "bends HfO₆ groups"}, {"frequency_cm-1": 356, "symmetry": "Ag", "relative_intensity": null, "raman_active": true, "kinetic_energy": "O 99%", "motion": "turns HfO₆ groups"}, {"frequency_cm-1": 374, "symmetry": "Bg", "relative_intensity": null, "raman_active": true, "kinetic_energy": "O 95%", "motion": "bends HfO₆ groups"}, {"frequency_cm-1": 394, "symmetry": "Ag", "relative_intensity": null, "raman_active": true, "kinetic_energy": "O 100%", "motion": "bends HfO₆ groups"}, {"frequency_cm-1": 399, "symmetry": "Bg", "relative_intensity": null, "raman_active": true, "kinetic_energy": "O 99%", "motion": "bends HfO₆ groups"}, {"frequency_cm-1": 406, "symmetry": "Ag", "relative_intensity": null, "raman_active": true, "kinetic_energy": "O 100%", "motion": "bends HfO₆ groups"}, {"frequency_cm-1": 426, "symmetry": "Bu (⊥ b)", "relative_intensity": 0, "raman_active": false, "kinetic_energy": "O 95%", "motion": "bends HfO₆ groups"}, {"frequency_cm-1": 433, "symmetry": "Au (∥ b)", "relative_intensity": 0, "raman_active": false, "kinetic_energy": "O 93%"}, {"frequency_cm-1": 454, "symmetry": "Au (∥ b)", "relative_intensity": 28, "raman_active": false, "kinetic_energy": "O 97%", "motion": "stretches Hf–O antisymmetrically"}, {"frequency_cm-1": 455, "symmetry": "Bu (⊥ b)", "relative_intensity": 33, "raman_active": false, "kinetic_energy": "O 98%", "motion": "stretches Hf–O antisymmetrically"}, {"frequency_cm-1": 474, "symmetry": "Bg", "relative_intensity": null, "raman_active": true, "kinetic_energy": "O 100%", "motion": "bends HfO₆ groups"}, {"frequency_cm-1": 480, "symmetry": "Au (∥ b)", "relative_intensity": 38, "raman_active": false, "kinetic_energy": "O 93%", "motion": "stretches Hf–O antisymmetrically"}, {"frequency_cm-1": 480, "symmetry": "Bu (⊥ b)", "relative_intensity": 4, "raman_active": false, "kinetic_energy": "O 97%", "motion": "stretches Hf–O antisymmetrically"}, {"frequency_cm-1": 484, "symmetry": "Ag", "relative_intensity": null, "raman_active": true, "kinetic_energy": "O 100%", "motion": "stretches Hf–O antisymmetrically"}, {"frequency_cm-1": 504, "symmetry": "Bu (⊥ b)", "relative_intensity": 31, "raman_active": false, "kinetic_energy": "O 97%", "motion": "stretches Hf–O antisymmetrically"}, {"frequency_cm-1": 511, "symmetry": "Ag", "relative_intensity": null, "raman_active": true, "kinetic_energy": "O 100%", "motion": "stretches Hf–O antisymmetrically"}, {"frequency_cm-1": 514, "symmetry": "Au (∥ b)", "relative_intensity": 3, "raman_active": false, "kinetic_energy": "O 93%", "motion": "stretches Hf–O antisymmetrically"}, {"frequency_cm-1": 525, "symmetry": "Bg", "relative_intensity": null, "raman_active": true, "kinetic_energy": "O 100%", "motion": "stretches Hf–O antisymmetrically"}, {"frequency_cm-1": 571, "symmetry": "Bg", "relative_intensity": null, "raman_active": true, "kinetic_energy": "O 98%", "motion": "stretches Hf–O antisymmetrically"}, {"frequency_cm-1": 668, "symmetry": "Ag", "relative_intensity": null, "raman_active": true, "kinetic_energy": "O 100%", "motion": "stretches Hf–O symmetrically"}, {"frequency_cm-1": 671, "symmetry": "Bg", "relative_intensity": null, "raman_active": true, "kinetic_energy": "O 99%", "motion": "stretches Hf–O symmetrically"}]}, "ground_state": {"method": "r²SCAN", "program": "dft", "energy_above_hull_meV_per_atom": 0, "magnetic_order": "none"}, "notes_on_the_results": {"notes": ["The second strongest line, at 335 cm⁻¹, is 99% as strong as the strongest, so a small error could make them change places.", "The Born charges, as means over directions and each element's atoms, are 2.55 for Ca, 4.13 for La, 4.97 for Hf and −2.63 for O. A line's dipole needn't follow from the mean Born charges, since their principal values run from −3.54 to −1.87 for O."]}, "run_times": {"this_property": ["r²SCAN DFPT Γ-point phonons, permittivity and Born charges with their ground state (20 atoms, 36 k-points, further k-points of its own for the field's response): 88 s on 16 vCPUs (Intel Xeon)."]}}